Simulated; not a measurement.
{"formula": "In3AsSe3", "space_group": "Cm", "property": "doping limits", "method": {"name": "r²SCAN+rVV10 supercells of the charged native defects, at one k-point, corrected for their size, and set against HSE06's band edges", "program": "VASP 6.6.1, with our DFT code for the band edges and the permittivity, and pydefect 0.10.1 for the correction", "known_error": "Where two crystals' limits differed by 0.75 eV or more, the one with the lower value had reached the higher measured carrier density in 26 of 26 p-type pairs, mostly against three oxides, and 36 of 47 n-type ones, and in wide gaps the limits can be too hopeful by 0.7 eV or more."}, "notes": ["A limit is the Fermi level at which the first of these native defects costs nothing, and says nothing of whether a dopant dissolves or is shallow."], "caution": "The crystal's structure or ground state is in some doubt; see the notes after the results.", "values": {"host_band_gap_eV": 0.91, "p_type_limit_above_valence_band_eV": null, "n_type_limit_below_conduction_band_eV": -0.28, "growth_for_these_limits": "the best for each doping"}, "structure": {"cell": {"a": 13.842, "b": 4.151, "c": 7.222, "beta": 100.05}, "sites": [["In", "2a", 0, 0, 0], ["In", "2a", 0.2285, 0, 0.7639], ["In", "2a", 0.488, 0, 0.4961], ["As", "2a", 0.4215, 0, 0.8107], ["Se", "2a", 0.1847, 0, 0.0887], ["Se", "2a", 0.6791, 0, 0.5337], ["Se", "2a", 0.9121, 0, 0.2988]], "relaxed_in": "r²SCAN+rVV10", "starting_structure": "a calculated one from the Materials Project"}, "ground_state": {"method": "r²SCAN+rVV10", "program": "our DFT code", "energy_above_hull_meV_per_atom": 18, "magnetic_order": "none"}, "notes_on_the_results": {"notes": ["The limits are from vacancies of In, As and Se; interstitial In, As and Se; the antisites In on As, In on Se, As on In, As on Se, Se on In and Se on As. Net charges are in brackets, with any spin. The elements' usual charges are no guide here, so each is taken with its electrons paired at growing charges of both signs, up to one that is too great for it, and beyond 4 only as far as its ions' full charges lead. Unpaired electrons are tried where one of those states has a level for them. A listed state needn't be the defect's stable one anywhere in the gap, and at a high charge may include carriers that the host traps beside it. A defect that rebuilds its bonds in a way that wasn't calculated may cost less, which would make a limit too hopeful. The supercell has 56 atoms, and its images lie 11.0 Å apart. There, at one mean-value k-point, away from Γ, VASP relaxed 235 defect structures with PBEsol, and then, with r²SCAN+rVV10, each defect's best at each charge that it held. A relaxation stops, often at its first step in the second functional, once it is predicted to gain under 4 meV more in the first or 8 meV in the second, and that gain is counted. One that runs out of steps may have up to 50 meV left. The size correction (after Kumagai and Oba) uses a static permittivity of 10.1 to 16.7 by axis, from our DFT code's perturbation theory with r²SCAN. That functional gives this crystal a direct gap of only 0.50 eV, so the permittivity is a rough one, from a coarse k-mesh that avoids the points of high symmetry.", "Aligned by the mean electrostatic potential, HSE06's valence-band top lies 0.29 eV below r²SCAN+rVV10's, and its conduction-band bottom 0.19 eV above r²SCAN+rVV10's, whose gap is 0.43 eV with the supercell's settings. The chemical potentials are bounded by the crystal's competing phases, calculated in our DFT code with r²SCAN+rVV10 at 0 K. Any lower form of its own formula is ignored. These energies put the crystal 18 meV per atom above its competing phases of other formulas, which is within the functional's error, so it is taken as level with them, which narrows the chemical potentials' range or fixes them.", "p-type limit: not settled, since the whole cell rearranged around one form of the Se vacancy (2+), As on Se (3+) and Se on As (3+), which might pin first. The structures that did settle put it at 0.41 eV or more, counted from the valence-band top into the gap. With the Fermi level at that value, Se on As (+) costs nothing. This is with chemical potentials, counted from the elements at 0 K, of −0.72 eV for In, 0.00 eV for As and −0.64 eV for Se, in equilibrium with elemental As, solid InAs from the Materials Project and solid In₂Se₃ (structure by analogy). The limit depends on how stable solid In₂Se₃ really is, for which only a predicted structure was used.", "In that growth, with the Fermi level at the valence-band top, the formation energies, in the order in which the donors would pin it, are −0.41 eV for Se on As (+), −0.68 eV for interstitial In (3+), −0.21 eV for As on Se (+), 0.09 eV for interstitial In (2+, spin 1/2), 0.75 eV for In on Se (3+), 0.91 eV for interstitial As (3+), 0.74 eV for interstitial As (2+, spin 1/2), 0.83 eV for interstitial Se (2+), 1.07 eV for As on In (2+), 0.56 eV for In on Se (+), 1.30 eV for the Se vacancy (2+), 0.79 eV for interstitial In (+), 1.63 eV for In on As (2+), 0.93 eV for interstitial As (+), 1.09 eV for As on In (+, spin 1/2), 1.24 eV for the In vacancy (+), 1.42 eV for interstitial Se (+, spin 1/2), 1.88 eV for the As vacancy (+), 2.05 eV for In on As (+, spin 1/2) and 2.12 eV for Se on In (+). Where a defect costs more at a greater charge, by these energies it never takes that charge with the Fermi level in the gap. For the In vacancy (3+), the As vacancy (3+), the Se vacancy (4+), a lower form of interstitial As (3+), interstitial Se (4+), a lower form of In on As (2+), In on As (4+), In on As (6+), In on Se (5+), As on In (4+) and Se on In (3+) there is only a rough estimate from PBEsol, by which each would pin the Fermi level later. Se on As (+) has 4 In at 2.67 to 2.75 Å, where As had 4 In at 2.60 to 2.63 Å.", "n-type limit: −0.28 eV, counted from the conduction-band bottom into the gap, and so inside the band. Only with the Fermi level there would As on Se (−) cost nothing. By HSE06's edges that is too near the edge to tell whether n-type doping is hindered. This is with chemical potentials, counted from the elements at 0 K, of −0.56 eV for In, −0.17 eV for As and −0.75 eV for Se, in equilibrium with solid InAs from the Materials Project, solid In₂Se₃ (structure by analogy) and solid InSe from the Materials Project.", "In that growth, with the Fermi level at the conduction-band bottom, the formation energies, in the order in which the acceptors would pin it, are 0.28 eV for As on Se (−), 1.78 eV for the In vacancy (3−), 1.22 eV for the Se vacancy (2−), 0.81 eV for the Se vacancy (−, spin 1/2), 2.79 eV for the As vacancy (3−), 2.88 eV for the Se vacancy (3−, spin 1/2), 3.93 eV for As on In (4−), 1.97 eV for the In vacancy (2−, spin 1/2), 4.08 eV for the Se vacancy (4−), 2.07 eV for the As vacancy (2−, spin 1/2), 4.19 eV for interstitial Se (4−), 3.24 eV for Se on In (3−), 3.36 eV for As on In (3−, spin 1/2), 2.25 eV for As on In (2−), 3.44 eV for interstitial Se (3−, spin 1/2), 3.65 eV for Se on As (3−), 3.87 eV for In on Se (3−), 2.65 eV for Se on As (2−, spin 1/2), 1.34 eV for Se on As (−), 2.75 eV for Se on In (2−, spin 1/2), 2.82 eV for interstitial Se (2−), 2.89 eV for In on As (2−), 1.45 eV for In on Se (−), 2.90 eV for In on Se (2−, spin 1/2), 4.66 eV for interstitial In (3−), 1.57 eV for the In vacancy (−), 1.63 eV for the As vacancy (−), 1.92 eV for As on In (−, spin 1/2), 1.93 eV for interstitial As (−), 2.07 eV for interstitial In (−), 2.32 eV for Se on In (−), 2.46 eV for In on As (−, spin 1/2) and 2.95 eV for interstitial Se (−, spin 1/2). Where a defect costs more at a greater charge, by these energies it never takes that charge with the Fermi level in the gap. For a lower form of interstitial In (3−), interstitial As (3−), a lower form of interstitial Se (2−) and Se on In (5−) there is only a rough estimate from PBEsol, by which each would pin the Fermi level later. As on Se (−) has 3 In at 2.58 to 2.63 Å, where Se had 3 In at 2.61 to 2.67 Å, and lies 0.3 Å off the site.", "The Se vacancy (+) and In on Se (2+) are left out, since each doesn't hold that charge here, and takes electrons from the valence band or from distant atoms. Interstitial In (2−), In on As (4−), In on As (3−), As on In (6−), As on In (5−), As on Se (3−) and As on Se (2−) are left out, since each doesn't hold that charge here, and gives electrons to the conduction band or to distant atoms. Whether a defect holds a charge was tested only in PBEsol or r²SCAN, so a state that is left out might be held with the Fermi level between r²SCAN's band edge and HSE06's. The n-type limit lies beyond r²SCAN's own band edge, so such a state could pin the Fermi level sooner. A hole or an electron in a wide orbital that is made of a band's own states is taken to move with that band's edge from r²SCAN to HSE06. The formation energies above include that change, which is 0.29 eV for interstitial Se (+, spin 1/2), 0.37 eV for the Se vacancy (4−), 0.19 eV for the Se vacancy (3−, spin 1/2), 0.37 eV for In on Se (3−) and 0.19 eV for In on Se (2−, spin 1/2).", "The remaining notes are on the crystal's structure and ground state.", "In r²SCAN+rVV10, a gap as narrow as this crystal's is often half the real one, or less."]}, "run_times": {"this_property": ["Our DFT code, r²SCAN single point, 2 runs (7 atoms): 6 s (48 k-points) and 22 s (200 k-points) on 4 vCPUs (Intel Xeon).", "Our DFT code, r²SCAN single point with band energies, 3 runs (7 atoms): from 18 s (120 k-points, bands at 16 k-points) to 27 s (120 k-points, bands at 194 k-points) on 4 vCPUs, summing to 69 s.", "Our DFT code, HSE06 single point with band energies (7 atoms, 80 k-points, bands at 1 k-point): 2.5 min on 16 vCPUs (AMD EPYC).", "Our DFT code, r²SCAN DFPT permittivity and Born charges with their ground state (7 atoms, 48 k-points): 6.0 min on 4 vCPUs (Intel Xeon Platinum 8488C).", "Our DFT code, r²SCAN DFPT Γ-point phonons with their ground state (7 atoms, 48 k-points): 37 min on 4 vCPUs (Intel Xeon).", "pydefect, finite-size charge corrections, 288 runs: 2 to 4 s each on 4 vCPUs, summing to 10 min.", "Its runs, timed or not, include those on the perfect crystal, and any on an element, but not those behind its hull of competing phases."]}}